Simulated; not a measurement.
{"formula": "ScRu2Ga", "space_group": "Fm-3m", "property": "Bader charges", "method": {"name": "r²SCAN, with Bader's analysis of the density", "program": "our DFT code", "known_error": "In our tests on over 100 crystals, our DFT code's and VASP's mean charges of an element differed by 0.01 e in the median, and by about 0.3 e at most, in perchlorates, where our DFT code's match a calculation with all the electrons."}, "notes": ["A Bader charge is not an oxidation state: in a salt it's usually smaller, and in an alloy it also counts how the atoms share the space.", "Our own script averages the atoms' charges, and gives any maximum of the density on a bond between two like atoms of a non-metal or metalloid to those atoms.", "Electrons between the atoms, as in an electride, count as an atom's unless the density has a maximum there."], "values": {"mean_charges_e": {"Sc": 1.49, "Ru": -0.88, "Ga": 0.27}, "mean_basin_volumes_Å3": {"Sc": 9.3, "Ru": 18.6, "Ga": 12.7}}, "structure": {"cell": {"a": 6.186}, "sites": [["Sc", "4a", 0, 0, 0], ["Ru", "8c", 0.25, 0.25, 0.25], ["Ga", "4b", 0.5, 0.5, 0.5]], "relaxed_in": "r²SCAN", "starting_structure": "a calculated one from the Open Quantum Materials Database"}, "ground_state": {"method": "r²SCAN", "program": "our DFT code", "energy_above_hull_meV_per_atom": 55, "magnetic_order": "none"}, "notes_on_the_results": {"notes": ["The remaining notes are on the crystal's structure and ground state.", "The crystal lies 55 meV per atom above another structure of this formula, one from OQMD in space group P4/mmm."]}, "run_times": {"this_property": ["Our DFT code, r²SCAN single point with Bader charges (4 atoms, 15×15×15 k-mesh): 18 s on 4 vCPUs (Intel Xeon)."]}}